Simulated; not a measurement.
{"series": "Guests in place of Si at 0.0 and 4.2 Å in TaSi₂(10-12)", "what_changes": "the guest", "about": "These values are gathered from the members' own records, and the series may have further members that aren't given here. A pair of members is compared in the methods that have both. The methods disagree on it if two put it in opposite orders, each by more than any stated margin, and it's otherwise too close to tell if one is within that margin. Signs are counted likewise. A percentage is null where the mean size is within the margin. Agreement between methods doesn't show that they're right.", "quantities": [{"quantity": "the formation energy at the inner site, in eV", "methods_and_checks": ["Plane-wave PAW DFT in VASP 6.6.1, with its usual datasets at 450 eV. rev-vdW-DF2 made the structures, from the proposals of the learned potential PET-MAD. RPBE, BEEF-vdW and r²SCAN+rVV10 are single points on those, with all lengths scaled to each one's own lattice. The face is an ideal one, in a small cell with no other defect, and energies are electronic unless they say otherwise. The outer site is that element's outermost, and the inner one the deepest that was calculated on the same sublattice, each with its depth under the face's outermost atoms. B, C, N, O, P, S, the halogens, Ga, As, In and Sb are counted from their hydrides less H2, H from H2, Mn from its free atom, and the rest from their solids. Our check against measurements, mostly quoted ones, had only lone atoms in pure metals, with no halogen and only two on a lattice site. It added the interstitials' zero-point energies. For the deepest H's energy against the enthalpy of solution in the bulk, in 14 cases (H), rev-vdW-DF2 was off by a mean 0.11 eV (24% of their mean size), and by 21% in the changes between them, which met our mark. The first figure is 42% in RPBE, 52% in BEEF-vdW and 23% in r²SCAN+rVV10. For the face's state against the deepest, beside the enthalpy of segregation, in 15 cases (C, S, Si and H), rev-vdW-DF2 was off by a mean 0.29 eV (23% of their mean size), and by 56% in the changes between them, which missed our mark. The first figure is 25% in RPBE, 25% in BEEF-vdW and 30% in r²SCAN+rVV10. Those on a lattice site were off by 0.70 eV (50%) and 0.75 eV (79%), against measurements that we had marked beforehand as weak."], "members": [{"member": "H", "note": "At 0.0 Å the guest lies 1.6 Å off the site, at the side of the vacancy, whose own cost these energies include. At 4.2 Å the guest lies 1.1 Å off the site, at the side of the vacancy, whose own cost these energies include. The state at 1.9 Å isn't the lowest that was found. A structure with one of the film's atoms moved by over 1.5 Å lies 1.08 eV lower, in rev-vdW-DF2 on the structures' mesh, and such structures weren't sought for themselves.", "rev-vdW-DF2": 2.37, "RPBE": 2.43, "BEEF-vdW": 2.6, "r²SCAN+rVV10": 2.46}, {"member": "B"}, {"member": "C", "rev-vdW-DF2": 4.09, "RPBE": 4.56, "BEEF-vdW": 4.31, "r²SCAN+rVV10": 4.51}, {"member": "N", "note": "At 0.0 Å the guest lies 1.6 Å off the site, beside or over the vacancy, rather than in it. At 4.2 Å the guest lies 1.2 Å off the site, beside or over the vacancy, rather than in it.", "rev-vdW-DF2": 2.91, "RPBE": 3.36, "BEEF-vdW": 3.21, "r²SCAN+rVV10": 3.17}, {"member": "O", "note": "At 0.0 Å the guest lies 1.7 Å off the site, beside or over the vacancy, rather than in it. At 4.2 Å the guest lies 1.3 Å off the site, beside or over the vacancy, rather than in it.", "rev-vdW-DF2": 2.59, "RPBE": 3.04, "BEEF-vdW": 2.89, "r²SCAN+rVV10": 2.7}, {"member": "F", "note": "At 0.0 Å the guest lies 1.6 Å off the site, beside or over the vacancy, rather than in it.", "rev-vdW-DF2": 2.94, "RPBE": 3.38, "BEEF-vdW": 3.18, "r²SCAN+rVV10": 3.02}, {"member": "Mg", "rev-vdW-DF2": 1.52, "RPBE": 1.57, "BEEF-vdW": 1.6, "r²SCAN+rVV10": 1.6}, {"member": "P"}, {"member": "S", "note": "At 0.0 Å the guest lies 1.8 Å off the site, beside or over the vacancy, rather than in it.", "rev-vdW-DF2": 0.5}, {"member": "Cl", "note": "At 0.0 Å the guest lies 1.7 Å off the site, beside or over the vacancy, rather than in it. The state at 1.9 Å has one of the film's atoms 1.3 Å off its site, so its energy includes that rearrangement. The state at 1.9 Å isn't the lowest that was found. A structure with one of the film's atoms moved by over 1.5 Å lies 0.19 eV lower, in rev-vdW-DF2 on the structures' mesh, and such structures weren't sought for themselves.", "rev-vdW-DF2": 3.12, "RPBE": 3.92, "BEEF-vdW": 3.63, "r²SCAN+rVV10": 3.48}, {"member": "Sc", "rev-vdW-DF2": 1.25, "RPBE": 1.41, "BEEF-vdW": 1.37, "r²SCAN+rVV10": 1.4}, {"member": "Ti"}, {"member": "Ni", "note": "At 0.0 Å the guest lies 1.2 Å off the site, beside or over the vacancy, rather than in it.", "rev-vdW-DF2": 1.01, "RPBE": 0.96, "BEEF-vdW": 1.02, "r²SCAN+rVV10": 1.15}, {"member": "Cu", "note": "The state at 0.0 Å isn't the lowest that was found. A structure with one of the film's atoms moved by over 1.5 Å lies 0.54 eV lower, in rev-vdW-DF2 on the structures' mesh, and such structures weren't sought for themselves.", "rev-vdW-DF2": 1.28, "RPBE": 1.26, "BEEF-vdW": 1.33, "r²SCAN+rVV10": 1.36}, {"member": "Zn", "rev-vdW-DF2": 1.01, "RPBE": 1.05, "BEEF-vdW": 1.1}, {"member": "Ga"}, {"member": "Ge"}, {"member": "As", "RPBE": 0.2}, {"member": "Br", "note": "At 0.0 Å the guest lies 1.7 Å off the site, beside or over the vacancy, rather than in it.", "rev-vdW-DF2": 3.23, "RPBE": 4.04, "BEEF-vdW": 3.77, "r²SCAN+rVV10": 3.65}, {"member": "Zr", "note": "The state at 1.9 Å has one of the film's atoms 1.2 Å off its site, so its energy includes that rearrangement.", "rev-vdW-DF2": 1.72, "RPBE": 1.77, "BEEF-vdW": 1.83, "r²SCAN+rVV10": 1.86}, {"member": "Nb", "rev-vdW-DF2": 1.84, "RPBE": 1.8, "BEEF-vdW": 1.87, "r²SCAN+rVV10": 1.9}, {"member": "Mo", "note": "At 0.0 Å the guest lies 0.9 Å off the site, beside or over the vacancy, rather than in it.", "rev-vdW-DF2": 2.11, "RPBE": 2.04, "BEEF-vdW": 2.11, "r²SCAN+rVV10": 2.23}, {"member": "Ru", "note": "At 0.0 Å the guest lies 1.1 Å off the site, beside or over the vacancy, rather than in it.", "rev-vdW-DF2": 1.66, "RPBE": 1.56, "BEEF-vdW": 1.63, "r²SCAN+rVV10": 1.76}, {"member": "Rh", "note": "At 0.0 Å the guest lies 1.4 Å off the site, beside or over the vacancy, rather than in it.", "rev-vdW-DF2": 1.14, "BEEF-vdW": 1.17, "r²SCAN+rVV10": 1.26}, {"member": "Pd", "rev-vdW-DF2": 1.19, "RPBE": 1.19, "BEEF-vdW": 1.34, "r²SCAN+rVV10": 1.37}, {"member": "Ag", "rev-vdW-DF2": 2.27, "RPBE": 2.37, "BEEF-vdW": 2.55, "r²SCAN+rVV10": 2.52}, {"member": "In", "RPBE": 0.4, "r²SCAN+rVV10": -0.07}, {"member": "Sn", "rev-vdW-DF2": 1.65, "RPBE": 1.81, "BEEF-vdW": 1.87, "r²SCAN+rVV10": 1.73}, {"member": "Sb", "rev-vdW-DF2": 0.2}, {"member": "I", "note": "At 0.0 Å the guest lies 1.7 Å off the site, beside or over the vacancy, rather than in it.", "rev-vdW-DF2": 3.53, "RPBE": 4.33, "BEEF-vdW": 4.03, "r²SCAN+rVV10": 3.99}, {"member": "Hf", "rev-vdW-DF2": 1.52, "RPBE": 1.59, "BEEF-vdW": 1.62, "r²SCAN+rVV10": 1.6}, {"member": "Ta", "rev-vdW-DF2": 1.81, "RPBE": 1.78, "BEEF-vdW": 1.84, "r²SCAN+rVV10": 1.86}, {"member": "W", "rev-vdW-DF2": 2.33, "RPBE": 2.27, "BEEF-vdW": 2.35, "r²SCAN+rVV10": 2.47}, {"member": "Ir", "note": "At 0.0 Å the guest lies 1.4 Å off the site, beside or over the vacancy, rather than in it.", "rev-vdW-DF2": 1.25, "RPBE": 1.15, "BEEF-vdW": 1.26, "r²SCAN+rVV10": 1.34}, {"member": "Pt"}]}, {"quantity": "the energy at the outer site over that at the inner, in eV", "methods_and_checks": ["Plane-wave PAW DFT in VASP 6.6.1, with its usual datasets at 450 eV. rev-vdW-DF2 made the structures, from the proposals of the learned potential PET-MAD. RPBE, BEEF-vdW and r²SCAN+rVV10 are single points on those, with all lengths scaled to each one's own lattice. The face is an ideal one, in a small cell with no other defect, and energies are electronic unless they say otherwise. The outer site is that element's outermost, and the inner one the deepest that was calculated on the same sublattice, each with its depth under the face's outermost atoms. B, C, N, O, P, S, the halogens, Ga, As, In and Sb are counted from their hydrides less H2, H from H2, Mn from its free atom, and the rest from their solids. Our check against measurements, mostly quoted ones, had only lone atoms in pure metals, with no halogen and only two on a lattice site. It added the interstitials' zero-point energies. For the deepest H's energy against the enthalpy of solution in the bulk, in 14 cases (H), rev-vdW-DF2 was off by a mean 0.11 eV (24% of their mean size), and by 21% in the changes between them, which met our mark. The first figure is 42% in RPBE, 52% in BEEF-vdW and 23% in r²SCAN+rVV10. For the face's state against the deepest, beside the enthalpy of segregation, in 15 cases (C, S, Si and H), rev-vdW-DF2 was off by a mean 0.29 eV (23% of their mean size), and by 56% in the changes between them, which missed our mark. The first figure is 25% in RPBE, 25% in BEEF-vdW and 30% in r²SCAN+rVV10. Those on a lattice site were off by 0.70 eV (50%) and 0.75 eV (79%), against measurements that we had marked beforehand as weak."], "members": [{"member": "H", "note": "At 0.0 Å the guest lies 1.6 Å off the site, at the side of the vacancy, whose own cost these energies include. At 4.2 Å the guest lies 1.1 Å off the site, at the side of the vacancy, whose own cost these energies include. The state at 1.9 Å isn't the lowest that was found. A structure with one of the film's atoms moved by over 1.5 Å lies 1.08 eV lower, in rev-vdW-DF2 on the structures' mesh, and such structures weren't sought for themselves.", "rev-vdW-DF2": -1.66, "RPBE": -1.67, "BEEF-vdW": -1.82, "r²SCAN+rVV10": -1.76}, {"member": "B", "rev-vdW-DF2": -0.15, "r²SCAN+rVV10": -0.27}, {"member": "C", "rev-vdW-DF2": -0.89, "RPBE": -1.04, "BEEF-vdW": -1.04}, {"member": "N", "note": "At 0.0 Å the guest lies 1.6 Å off the site, beside or over the vacancy, rather than in it. At 4.2 Å the guest lies 1.2 Å off the site, beside or over the vacancy, rather than in it.", "rev-vdW-DF2": -1.71, "RPBE": -1.91, "BEEF-vdW": -1.98, "r²SCAN+rVV10": -1.79}, {"member": "O", "note": "At 0.0 Å the guest lies 1.7 Å off the site, beside or over the vacancy, rather than in it. At 4.2 Å the guest lies 1.3 Å off the site, beside or over the vacancy, rather than in it.", "rev-vdW-DF2": -3.02, "RPBE": -3.2, "BEEF-vdW": -3.27, "r²SCAN+rVV10": -3.11}, {"member": "F", "note": "At 0.0 Å the guest lies 1.6 Å off the site, beside or over the vacancy, rather than in it.", "rev-vdW-DF2": -3.45, "RPBE": -3.65, "BEEF-vdW": -3.68, "r²SCAN+rVV10": -3.65}, {"member": "Mg", "rev-vdW-DF2": -0.6, "RPBE": -0.5, "r²SCAN+rVV10": -0.48}, {"member": "P", "rev-vdW-DF2": -0.66, "RPBE": -0.76, "r²SCAN+rVV10": -0.78}, {"member": "S", "note": "At 0.0 Å the guest lies 1.8 Å off the site, beside or over the vacancy, rather than in it.", "rev-vdW-DF2": -1.43, "RPBE": -1.76, "BEEF-vdW": -1.73, "r²SCAN+rVV10": -1.62}, {"member": "Cl", "note": "At 0.0 Å the guest lies 1.7 Å off the site, beside or over the vacancy, rather than in it. The state at 1.9 Å has one of the film's atoms 1.3 Å off its site, so its energy includes that rearrangement. The state at 1.9 Å isn't the lowest that was found. A structure with one of the film's atoms moved by over 1.5 Å lies 0.19 eV lower, in rev-vdW-DF2 on the structures' mesh, and such structures weren't sought for themselves.", "rev-vdW-DF2": -3.97, "RPBE": -4.34, "BEEF-vdW": -4.35, "r²SCAN+rVV10": -4.34}, {"member": "Sc", "rev-vdW-DF2": -0.81, "BEEF-vdW": -0.9}, {"member": "Ti", "rev-vdW-DF2": 0.27, "RPBE": 0.22, "r²SCAN+rVV10": 0.34}, {"member": "Ni", "note": "At 0.0 Å the guest lies 1.2 Å off the site, beside or over the vacancy, rather than in it.", "rev-vdW-DF2": 0.3, "RPBE": 0.22, "BEEF-vdW": 0.27}, {"member": "Cu", "note": "The state at 0.0 Å isn't the lowest that was found. A structure with one of the film's atoms moved by over 1.5 Å lies 0.54 eV lower, in rev-vdW-DF2 on the structures' mesh, and such structures weren't sought for themselves.", "rev-vdW-DF2": 0.4, "RPBE": 0.32, "r²SCAN+rVV10": 0.57}, {"member": "Zn", "rev-vdW-DF2": 0.04, "RPBE": -0.01, "BEEF-vdW": -0.09, "r²SCAN+rVV10": 0.24}, {"member": "Ga", "rev-vdW-DF2": -0.23, "RPBE": -0.28, "BEEF-vdW": -0.34}, {"member": "Ge", "rev-vdW-DF2": -0.63, "r²SCAN+rVV10": -0.6}, {"member": "As", "rev-vdW-DF2": -1.18, "RPBE": -1.28, "BEEF-vdW": -1.31, "r²SCAN+rVV10": -1.29}, {"member": "Br", "note": "At 0.0 Å the guest lies 1.7 Å off the site, beside or over the vacancy, rather than in it.", "rev-vdW-DF2": -4.23, "RPBE": -4.58, "BEEF-vdW": -4.63, "r²SCAN+rVV10": -4.65}, {"member": "Zr", "note": "The state at 1.9 Å has one of the film's atoms 1.2 Å off its site, so its energy includes that rearrangement.", "rev-vdW-DF2": -0.84, "BEEF-vdW": -0.96}, {"member": "Nb", "rev-vdW-DF2": -0.02, "RPBE": -0.1, "r²SCAN+rVV10": -0.06}, {"member": "Mo", "note": "At 0.0 Å the guest lies 0.9 Å off the site, beside or over the vacancy, rather than in it.", "rev-vdW-DF2": 0.31, "BEEF-vdW": 0.18, "r²SCAN+rVV10": 0.32}, {"member": "Ru", "note": "At 0.0 Å the guest lies 1.1 Å off the site, beside or over the vacancy, rather than in it.", "rev-vdW-DF2": 0.23, "RPBE": 0.1, "BEEF-vdW": 0.06, "r²SCAN+rVV10": 0.22}, {"member": "Rh", "note": "At 0.0 Å the guest lies 1.4 Å off the site, beside or over the vacancy, rather than in it.", "rev-vdW-DF2": 0.02, "BEEF-vdW": -0.2, "r²SCAN+rVV10": -0.05}, {"member": "Pd", "rev-vdW-DF2": -0.18, "RPBE": -0.37, "BEEF-vdW": -0.5, "r²SCAN+rVV10": -0.18}, {"member": "Ag", "RPBE": -1.0, "BEEF-vdW": -1.15, "r²SCAN+rVV10": -0.73}, {"member": "In", "rev-vdW-DF2": -1.49, "RPBE": -1.59, "BEEF-vdW": -1.7, "r²SCAN+rVV10": -1.44}, {"member": "Sn", "rev-vdW-DF2": -1.78, "RPBE": -1.83, "BEEF-vdW": -1.94, "r²SCAN+rVV10": -1.8}, {"member": "Sb", "rev-vdW-DF2": -2.2, "RPBE": -2.24, "BEEF-vdW": -2.31, "r²SCAN+rVV10": -2.32}, {"member": "I", "note": "At 0.0 Å the guest lies 1.7 Å off the site, beside or over the vacancy, rather than in it.", "rev-vdW-DF2": -4.65, "RPBE": -4.91, "BEEF-vdW": -4.97, "r²SCAN+rVV10": -5.08}, {"member": "Hf", "rev-vdW-DF2": -0.35, "BEEF-vdW": -0.44, "r²SCAN+rVV10": -0.31}, {"member": "Ta", "rev-vdW-DF2": 0.38, "RPBE": 0.32, "BEEF-vdW": 0.31, "r²SCAN+rVV10": 0.42}, {"member": "W", "rev-vdW-DF2": 0.71, "RPBE": 0.66, "BEEF-vdW": 0.64, "r²SCAN+rVV10": 0.8}, {"member": "Ir", "note": "At 0.0 Å the guest lies 1.4 Å off the site, beside or over the vacancy, rather than in it.", "rev-vdW-DF2": 0.26, "RPBE": 0.07, "BEEF-vdW": 0.04}, {"member": "Pt", "RPBE": -0.29}]}]}